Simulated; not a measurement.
{"formula": "Li2HfO3", "space_group": "C2/c", "property": "point defect", "of": {"defect": "Mg on Li's site", "site": ["Li", "4e", 0, 0.2407, 0.25]}, "method": {"name": "r²SCAN supercell at one k-point, searched from several starting structures in PBEsol, corrected for its size, and set against HSE06's band edges", "program": "VASP 6.6.1, with our DFT code for the band edges and the permittivity, and pydefect 0.10.1 for the correction"}, "notes": ["Charges from +1 to −1 were calculated, in a supercell of 96 atoms whose images lie 10.7 Å apart. There, at one mean-value k-point, away from Γ, VASP relaxed twelve defect structures with PBEsol, and then, with r²SCAN, the best at each charge that the defect held. A relaxation stops, often at its first step in the second functional, once it is predicted to gain under 4 meV more in the first or 8 meV in the second, and that gain is counted. One that runs out of steps may have up to 50 meV left. The size correction (after Kumagai and Oba) uses a static permittivity of 19 to 47 by axis. Of two sites it is on the one that is lowest at a charge of +1, by 0.14 eV in PBEsol. Its other charges were started only there, and on another site its levels may differ.", "The remaining notes are on the crystal's structure and ground state.", "The gap in r²SCAN is typically 20 to 30% too narrow, by our tests."], "caution": "Some of these results are doubtful; see the notes after them.", "values": {"host_band_gap_eV": 6.02, "stable_charges": [1, 0], "further_charges_may_be_stable": true, "transition_levels": [{"charges": "+1/0", "above_valence_band_eV": 5.41, "below_conduction_band_eV": 0.6, "kind": "electron localised at the defect"}], "formation_energy_with_fermi_level_at_valence_band_top_eV": {"+1": -4.52, "0": 0.89, "-1": 7.55}, "formation_energy_with_fermi_level_in_mid_gap_eV": -1.51, "growth_for_these_energies": {"favours_the_defect": "most", "chemical_potentials_from_elements_at_0_K_eV": {"Mg": -0.28, "Li": -0.48}, "in_equilibrium_with": ["solid HfO₂ from the Materials Project", "solid Hf₆O (structure by analogy)", "solid MgO from the Materials Project"]}, "unpaired_electrons": {"+1": 0, "0": 1}, "capture_of_a_carrier": {"charge_before": 0, "captures": "hole", "zero_phonon_line_eV": 5.41, "relaxation_energy_eV": 1.33, "mean_phonon_energy_meV": 64, "huang_rhys_factor": 20.7, "classical_barrier_to_nonradiative_capture_eV": 3.14, "emission_peak_if_radiative_eV": 4.09, "emission_width_at_300_K_eV": 0.75}}, "structure": {"cell": {"a": 5.363, "b": 8.967, "c": 5.359, "beta": 112.29}, "sites": [["Li", "4e", 0, 0.2407, 0.25], ["Li", "4e", 0, 0.9249, 0.25], ["Hf", "4e", 0, 0.5913, 0.25], ["O", "4c", 0.25, 0.25, 0], ["O", "8f", 0.2298, 0.4243, 0.5135]], "relaxed_in": "r²SCAN", "starting_structure": "a calculated one from the Materials Cloud three-dimensional crystals database, as copied in the data set Massive Atomic Diversity"}, "ground_state": {"method": "r²SCAN", "program": "our DFT code", "energy_above_hull_meV_per_atom": 0, "magnetic_order": "none"}, "notes_on_the_results": {"notes": ["Aligned by the mean electrostatic potential, HSE06's valence-band top lies 0.75 eV below r²SCAN's, and its conduction-band bottom 0.30 eV above r²SCAN's, whose gap is 4.97 eV with the supercell's settings. These values leave out spin–orbit coupling, which narrows the ground state's gap by 0.02 eV. Unless it is said below, a deep level stays put while those edges move, so its depth changes by that edge's shift.", "At the level (+1/0) the electron is localised on a pair of Hf that were 3.11 Å apart. Its energy is taken from the orbital that it fills, in the distorted cell with that orbital empty, since r²SCAN would spread it out, and moves with the conduction-band bottom from r²SCAN to HSE06. It isn't known whether the defect can turn negative, since no starting structure put a second electron into the first one's distortion.", "At a charge of +1, it has 6 O at 2.09 to 2.15 Å, where Li had 6 O at 2.12 to 2.23 Å. At a charge of 0 the defect has the localised electron. It is shared by two Hf, which close from 3.11 to 2.90 Å and hold 41% and 37% of its orbital.", "At a charge of 0 the defect can capture a hole from the valence-band top, which frees 5.41 eV. The atoms then move, by 2.6 amu^½ Å in mass-weighted distance, and give 1.33 eV to phonons, so the emission peaks at 4.09 eV. Of that relaxation, 0.42 eV is the correction for the cell's size, mostly for the ions' polarisation beyond it. The motion and its forces are only those within the cell. By the forces that set off that motion, the phonons' mean energy is 64 meV, and so the Huang–Rhys factor is 21. That makes the band 0.69 eV wide at half its height in the cold, and 0.75 eV at 300 K. The two states' parabolas cross 3.1 eV up, which is the classical barrier to capture without light. Any error in HSE06's gap passes into these energies. Stiff modes rule the phonons' mean energy, so the Huang–Rhys factor is a lower bound. The hole is taken from its band's edge, though by this method it first traps itself in this crystal, by 0.77 eV, which would lower the zero-phonon line by as much. In our tests in GaN, this method's emission peaks were 0.15 to 0.9 eV too low.", "At a charge of −1 the extra electrons spread widely from each of the search's usual starting structures that settled in PBEsol, whose conduction band lies too low. So four distorted starting structures were relaxed again at a k-point where that band lies 0.08 eV higher. The lowest structure that kept those electrons localised was relaxed in r²SCAN at the usual k-point, and kept them there too.", "By this method an electron also traps itself in the perfect crystal, by 0.32 eV, so no more than the rest of its depth binds it to the defect.", "O₂ is taken as no richer than at 1000 K and 1 bar, and all else is at 0 K. With the Fermi level less than 4.52 eV above the valence-band top its energy is below zero, so it would form until it had pushed the Fermi level back.", "Only the nearest neighbours are listed, so longer bonds may be left out. HSE06 often makes so wide a gap too narrow, by a few tenths of an eV or, in the widest, by over 2 eV, so levels may lie further from one edge or both than is given, and one just inside the true gap may be missed. The edges' error also passes into the formation energies of charged states, and of those with a shallow or localised carrier."], "on_the_method": {"known_error": "Twenty donors' levels were 0.15 eV from measured ones on average, but the seven deeper than 0.1 eV were 0.4 off and the worst 1.4; formation energies were 0.5 eV off for Schottky and Frenkel pairs, nearly all in halides, and a like calculation of neutral oxygen vacancies was 0.8 eV off."}}, "run_times": {"this_property": ["Our DFT code, r²SCAN single point (12 atoms, 84 k-points): 6 s on 4 vCPUs (Intel Xeon 6975P-C).", "Our DFT code, HSE06 single point with band energies (12 atoms, 60 k-points, bands at 3 k-points): 42 s on 16 vCPUs (Intel Xeon).", "Our DFT code, r²SCAN single point with band energies (12 atoms, 180 k-points, bands at 4 k-points): 26 s on 4 vCPUs (Intel Xeon 6975P-C).", "Our DFT code, r²SCAN DFPT Γ-point phonons, permittivity and Born charges with their ground state (12 atoms, 84 k-points, further k-points of its own for the field's response): 33 s on 4 vCPUs (AMD EPYC 9R45).", "pydefect, finite-size charge corrections, 20 runs: 1 to 7 s each on 4 vCPUs, summing to 69 s.", "Its runs, timed or not, include those on the perfect crystal, and any on an element, but not those behind its hull of competing phases."]}}